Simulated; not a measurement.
{"case": "Ir in place of Ni at the interface of NiSi₂(001) on Si(001)", "method": "The results below are calculated by density functional theory, and not measured. Each follows the name of its functional. The learned potential PET-MAD relaxed 128 starting structures. From its lowest, r²SCAN in our DFT code (PAW, 500 eV, Gaussian smearing of 0.1 eV) relaxed 8 to 0.02 eV/Å on a shifted 3×3 k-mesh, and gave the listed sites' values on 6×6. The slab has a dipole correction. Its two ends are held, at the distance that PET-MAD's relaxation or else the clean cell gave, unless r²SCAN's stress across it was over 0.3 GPa and so reset that. HSE06, also in our DFT code, ran on the whole cell at r²SCAN's structures. Its value is its difference from r²SCAN on 4×4, added to r²SCAN's. Taking that on 3×3 instead moves the energies and shifts that are given by up to 0.01 eV. For 3 of HSE06's sites our DFT code warned that a state with a gap or unpaired electrons might lie lower, which wasn't pursued. Band edges are the bulk crystal's in the same functional, placed in the cell by the potential at its atoms. For the lower density, only each region's lowest site, and any undistorted rival of a distorted one, were relaxed again by r²SCAN in a wider cell, with spin where they had it and values on 3×3. The meshes leave a change of under about 0.03 eV between the densities unresolved. A site has spin only where a moment is given. Nothing has spin–orbit coupling.", "check_against_measurements": "This method failed its check against measurements: r²SCAN missed 14 segregation and partition energies at silicides and germanides by 0.46 eV (root mean square), against 0.28 eV for guessing zero, though nearly all of those rest on one study each and about half weren't at equilibrium. Its shifts at the lowest site missed 22 measured changes in the effective barrier, mostly at unknown densities of dopant, by 0.26 eV, against 0.29 eV for guessing no change, and had the right sign for only 11 of the 15 that were 0.1 eV or more. No measurement tested the segregation energy from the semiconductor's interior, which site is lowest, the barriers themselves, or any value in HSE06 or at the lower density.", "numerical_checks": "In 24 cases at contacts, r²SCAN single points in VASP came within 0.08 eV of our DFT code's for one segregation energy each and any shift, and a finer k-mesh moved those by up to 0.04 eV. A longer search found no lower site for that energy but for a form of Se in Si that only a dense sheet can take. A slab thinner by a fifth moved four dopants' energies at one contact by up to 0.07 eV from the semiconductor's interior and 0.13 eV from the metal's.", "limits": "This is one ordered interface at 0 K, with one dopant atom in each cell. It has no steps, dislocations, vacancies, clusters or second phases, which can dominate a real sample, and nothing tests whether so much of the dopant would dissolve.", "interface": "Calculated figures here are r²SCAN's, unless another method is named. NiSi₂ (fluorite type, space group Fm-3m, with a = 5.39 Å before straining) is laid with its (001) face on Si(001), and its [1 0 0] direction along the semiconductor's [1 0 0]. The semiconductor has r²SCAN's own lattice, and the contact is strained to fit it, by +1.1% both along that direction and across it. The Si ends in a plane of 4 Si, with 2 bonds between those atoms. The next plane has 4 Ni, and the one over it 8 Si. The bonds from the semiconductor to the contact, up to 1.2 times the sum of the covalent radii, are 12 Si–Ni of 2.35 to 2.36 Å and 4 Si–Si of 2.52 Å. Each Ni atom at the interface has seven Si neighbours. The slab has 30 Å of the semiconductor under 16 Å of the contact. The contact's far face is held on the strained crystal's sites, and is bare. Hydrogen closes every bond of the semiconductor's far face. The learned potential PET-MAD searched over where each crystal ends and how the two lie, with single atoms of Ni and Si added or removed, and r²SCAN relaxed 7 of its lowest structures. The lowest of those was taken. Short anneals with that potential then found no lower arrangement of the same atoms. The search may have missed a lower structure, and kept only abrupt ones, so any mixing or further reaction of the two crystals is left out. The structure wasn't compared with a measured one.", "definitions": "The segregation energy is that of the cell with Ir on the lowest site found at the interface, less that with it on the lowest found in one side's interior, both in place of Ni. It is negative where the dopant prefers the interface, which reaches from about 3.8 Å under the boundary to 3.8 Å over it. The boundary is the height at which Si, below, meets NiSi₂. The energies in sites count from that lowest site at the interface. Every cell is neutral and has one dopant, so in an interior too the dopants form a sheet. Its carriers can pass to the other side, 1 to 2 nm away, so that reference isn't a bulk crystal's at a set Fermi level. The shift is the doped cell's barrier for electrons less the clean cell's, from the electrostatic potential at the deep atoms of each side, so that it includes any band bending in the first 1 to 2 nm. The barrier for holes changes by as much the other way. A barrier lies between the Fermi level and a band edge of bulk Si, and is negative where the Fermi level is in that band. Ir was also tried in place of Si or as an interstitial, with DFT only where the potential put that near the lowest. Sites that replace different atoms are compared at the chemical potentials that the crystals Si and NiSi₂ set.", "dopant_density_in_1e14_per_cm2": 1.69, "segregation_energy_eV": {"from the interior of NiSi₂": {"r2SCAN": 0.15, "HSE06": 0.15}}, "electron_barrier_shift_eV": {"r2SCAN": 0.02, "HSE06": 0.02}, "lowest_site_at_the_interface": {"relaxed_in": "r2SCAN", "place": "the third atomic layer of NiSi₂", "sort": "in place of Ni", "height_over_the_boundary_A": 3.2, "neighbours": "8 Si at 2.39 to 2.48 Å", "replaces_atom": 111}, "barriers_eV": {"r2SCAN": {"clean": {"for electrons": 0.22, "for holes": 0.56}, "doped": {"for electrons": 0.24, "for holes": 0.54}}, "HSE06": {"clean": {"for electrons": 0.33, "for holes": 0.82}, "doped": {"for electrons": 0.35, "for holes": 0.8}}}, "at_a_lower_density_in_r2SCAN": {"dopant_density_in_1e14_per_cm2": 0.84, "segregation_energy_eV": {"from the interior of NiSi₂": 0.17}, "electron_barrier_shift_eV": 0.0, "neighbours_at_the_interface": "8 Si at 2.39 to 2.48 Å"}, "over_all_sorts_of_site_in_r2SCAN": {"lowest_sort": {"at the interface": "in place of Ni", "inside Si": "in place of Si", "inside NiSi₂": "in place of Ni"}, "segregation_energy_eV": {"from the interior of Si": -2.1, "from the interior of NiSi₂": 0.15}, "electron_barrier_shift_eV": 0.02}, "sites": [{"relaxed_in": "r2SCAN", "place": "the interior of Si", "sort": "in place of Si", "height_over_the_boundary_A": -16.7, "neighbours": "4 Si at 2.31 Å", "replaces_atom": 43, "counts_as_the_interface": false, "energy_eV": {"r2SCAN": 2.1}, "raises_the_upper_ends_levels_against_the_lowers_by_eV": {"r2SCAN": -0.17}}, {"relaxed_in": "r2SCAN", "place": "the first atomic layer of NiSi₂", "sort": "in place of Ni", "height_over_the_boundary_A": 0.6, "neighbours": "7 Si at 2.35 to 2.45 Å", "replaces_atom": 101, "counts_as_the_interface": true, "energy_eV": {"r2SCAN": 0.31}, "electron_barrier_shift_eV": {"r2SCAN": 0.0}}, {"relaxed_in": "r2SCAN", "place": "the third atomic layer of NiSi₂", "sort": "in place of Ni", "height_over_the_boundary_A": 3.2, "neighbours": "8 Si at 2.39 to 2.51 Å", "replaces_atom": 104, "counts_as_the_interface": true, "energy_eV": {"r2SCAN": 0.02, "HSE06": 0.07}, "electron_barrier_shift_eV": {"r2SCAN": 0.01, "HSE06": 0.01}}, {"relaxed_in": "r2SCAN", "place": "the third atomic layer of NiSi₂", "sort": "in place of Ni", "height_over_the_boundary_A": 3.2, "neighbours": "8 Si at 2.39 to 2.48 Å", "replaces_atom": 111, "counts_as_the_interface": true, "energy_eV": {"r2SCAN": 0.0, "HSE06": 0.0}, "electron_barrier_shift_eV": {"r2SCAN": 0.02, "HSE06": 0.02}}, {"relaxed_in": "r2SCAN", "place": "the interior of NiSi₂", "sort": "in place of Ni", "height_over_the_boundary_A": 8.4, "neighbours": "8 Si at 2.42 to 2.43 Å", "replaces_atom": 131, "counts_as_the_interface": false, "energy_eV": {"r2SCAN": -0.15, "HSE06": -0.15}}], "change_in_an_electrons_potential_energy": {"about": "In r²SCAN, with the dopant on that lowest site: the median over the other atoms in slices of 4 Å, against the deep atoms of Si.", "height_over_the_boundary_A": [-30, -26, -22, -18, -14, -10, -6, -2, 2, 6, 10, 14, 16], "eV": [0.0, 0.0, 0.0, 0.0, 0.0, 0.0, 0.0, 0.0, 0.0, 0.04, -0.01, -0.03, -0.03]}, "structures": {"about": "Cartesian positions in Å, both relaxed in r²SCAN. The doped one has the lowest site at the interface, and began from PET-MAD's relaxed structure. Atoms count from 1.", "cell": [[7.6993, 0.0, 0.0], [0.0, 7.6993, 0.0], [0.0, 0.0, 61.0305]], "boundary_z": 38.14, "held_atoms": [1, 2, 9, 10, 17, 18, 25, 26, 33, 34, 35, 36, 37, 38, 39, 40, 138, 139, 140, 150, 151, 152, 162, 163, 164, 174, 175, 176], "clean": ["Si 1.605 5.766 7.875", "Si 1.954 7.692 9.158", "Si 3.874 3.843 10.519", "Si 3.837 5.768 11.878", "Si 5.762 1.918 13.238", "Si 5.764 3.843 14.598", "Si 7.689 7.693 15.960", "Si 7.689 1.918 17.321", "Si 1.605 1.918 7.873", "Si 1.954 3.842 9.160", "Si 3.874 7.692 10.517", "Si 3.837 1.917 11.878", "Si 5.762 5.768 13.238", "Si 5.764 7.693 14.599", "Si 7.689 3.843 15.959", "Si 7.689 5.768 17.320", "Si 5.455 5.767 7.873", "Si 5.803 7.692 9.158", "Si 0.024 3.843 10.519", "Si 7.687 5.768 11.878", "Si 1.912 1.918 13.238", "Si 1.915 3.843 14.598", "Si 3.840 7.693 15.960", "Si 3.839 1.918 17.321", "Si 5.455 1.919 7.874", "Si 5.803 3.843 9.160", "Si 0.025 7.692 10.517", "Si 7.687 1.918 11.877", "Si 1.912 5.768 13.238", "Si 1.915 7.693 14.599", "Si 3.840 3.843 15.959", "Si 3.839 5.768 17.320", "H 0.132 5.765 7.675", "H 2.170 5.764 6.501", "H 2.172 1.920 6.500", "H 0.132 1.916 7.671", "H 3.982 5.768 7.669", "H 6.023 5.765 6.500", "H 3.982 1.919 7.673", "H 6.021 1.920 6.501", "Si 1.915 5.768 18.681", "Si 1.914 7.693 20.042", "Si 3.839 3.845 21.403", "Si 3.839 5.769 22.766", "Si 5.764 1.919 24.123", "Si 5.764 3.841 25.486", "Si 7.689 -0.001 26.847", "Si 7.689 1.920 28.216", "Si 1.914 5.770 29.558", "Si 1.915 7.683 30.930", "Si 3.839 3.857 32.290", "Si 1.915 1.919 18.682", "Si 1.914 3.844 20.042", "Si 3.839 7.692 21.403", "Si 3.839 1.919 22.762", "Si 5.764 5.769 24.128", "Si 5.764 7.696 25.486", "Si 7.689 3.841 26.847", "Si 7.689 5.769 28.200", "Si 1.914 1.920 29.580", "Si 1.915 3.857 30.930", "Si 3.839 7.684 32.290", "Si 5.764 5.768 18.681", "Si 5.764 7.692 20.042", "Si 7.689 3.845 21.403", "Si 7.689 5.769 22.766", "Si 1.914 1.919 24.123", "Si 1.914 3.841 25.486", "Si 3.839 -0.001 26.847", "Si 3.839 1.920 28.216", "Si 5.764 5.770 29.558", "Si 5.764 7.683 30.930", "Si 7.689 3.857 32.290", "Si 5.764 1.919 18.682", "Si 5.764 3.844 20.042", "Si 7.689 7.692 21.403", "Si 7.689 1.919 22.762", "Si 1.914 5.769 24.128", "Si 1.914 7.696 25.486", "Si 3.839 3.841 26.847", "Si 3.839 5.769 28.200", "Si 5.764 1.920 29.580", "Si 5.764 3.857 30.930", "Si 7.689 7.684 32.290", "Si 3.840 5.770 33.678", "Si 5.764 1.921 34.971", "Si 5.764 3.827 36.367", "Si 7.689 0.737 37.565", "Si 3.839 1.921 33.624", "Si 5.764 5.771 35.049", "Si 5.764 0.015 36.367", "Si 7.689 3.105 37.565", "Si 7.689 5.770 33.678", "Si 1.915 1.921 34.971", "Si 1.915 3.827 36.367", "Si 3.840 0.737 37.565", "Si 7.689 1.921 33.624", "Si 1.915 5.771 35.049", "Si 1.915 0.015 36.367", "Si 3.840 3.104 37.565", "Ni 1.915 0.035 38.733", "Si 3.840 7.684 39.985", "Si 1.915 1.921 40.026", "Ni 7.689 5.771 41.336", "Si 1.915 5.771 42.599", "Si 7.689 7.688 42.652", "Ni 5.764 3.857 43.964", "Ni 1.915 3.807 38.733", "Si 3.840 3.857 39.985", "Si 1.915 5.770 39.889", "Ni 7.689 1.921 41.373", "Si 1.915 1.921 42.646", "Si 7.689 3.854 42.652", "Ni 5.764 7.684 43.964", "Ni 5.764 0.035 38.733", "Si 7.689 7.684 39.985", "Si 5.764 1.921 40.026", "Ni 3.840 5.771 41.336", "Si 5.764 5.771 42.599", "Si 3.840 7.688 42.652", "Ni 1.915 3.857 43.964", "Ni 5.764 3.807 38.733", "Si 7.689 3.857 39.985", "Si 5.765 5.770 39.889", "Ni 3.840 1.921 41.373", "Si 5.764 1.921 42.646", "Si 3.840 3.854 42.652", "Ni 1.915 7.684 43.964", "Si 7.689 3.852 45.272", "Si 5.765 5.771 45.273", "Ni 3.840 1.921 46.573", "Si 5.765 1.921 47.893", "Si 3.840 3.845 47.899", "Ni 1.915 -0.001 49.179", "Si 3.840 7.697 50.515", "Si 1.915 1.921 50.517", "Ni 7.690 5.771 51.781", "Si 1.915 5.771 53.204", "Si 7.689 7.696 53.204", "Ni 5.765 3.846 54.531", "Si 7.689 7.689 45.272", "Si 5.764 1.921 45.265", "Ni 3.840 5.771 46.588", "Si 5.765 5.771 47.899", "Si 3.840 7.696 47.899", "Ni 1.915 3.843 49.179", "Si 3.840 3.844 50.515", "Si 1.915 5.771 50.514", "Ni 7.690 1.921 51.784", "Si 1.915 1.921 53.204", "Si 7.689 3.846 53.204", "Ni 5.765 7.695 54.531", "Si 3.840 3.852 45.272", "Si 1.915 5.771 45.273", "Ni 7.689 1.921 46.573", "Si 1.915 1.921 47.893", "Si 7.689 3.845 47.899", "Ni 5.765 -0.001 49.179", "Si 7.689 7.697 50.515", "Si 5.765 1.921 50.517", "Ni 3.840 5.771 51.781", "Si 5.765 5.771 53.204", "Si 3.840 7.696 53.204", "Ni 1.915 3.846 54.531", "Si 3.840 7.689 45.272", "Si 1.915 1.921 45.265", "Ni 7.689 5.771 46.588", "Si 1.915 5.771 47.899", "Si 7.689 7.696 47.899", "Ni 5.765 3.843 49.179", "Si 7.689 3.844 50.515", "Si 5.765 5.771 50.514", "Ni 3.840 1.921 51.784", "Si 5.765 1.921 53.204", "Si 3.840 3.846 53.204", "Ni 1.915 7.695 54.531"], "doped": ["Si 1.605 5.766 7.742", "Si 1.954 7.692 9.026", "Si 3.874 3.842 10.388", "Si 3.837 5.767 11.748", "Si 5.762 1.917 13.110", "Si 5.765 3.842 14.471", "Si 7.690 7.692 15.834", "Si 7.689 1.918 17.196", "Si 1.605 1.918 7.741", "Si 1.954 3.842 9.028", "Si 3.874 7.692 10.387", "Si 3.837 1.917 11.748", "Si 5.762 5.767 13.110", "Si 5.765 7.692 14.472", "Si 7.690 3.842 15.834", "Si 7.689 5.767 17.195", "Si 5.455 5.767 7.741", "Si 5.803 7.692 9.026", "Si 0.025 3.842 10.388", "Si 7.687 5.768 11.748", "Si 1.913 1.917 13.109", "Si 1.915 3.842 14.471", "Si 3.840 7.692 15.834", "Si 3.840 1.918 17.196", "Si 5.455 1.919 7.742", "Si 5.803 3.843 9.028", "Si 0.025 7.692 10.386", "Si 7.687 1.917 11.748", "Si 1.913 5.767 13.110", "Si 1.915 7.692 14.472", "Si 3.840 3.842 15.833", "Si 3.840 5.767 17.195", "H 0.132 5.765 7.542", "H 2.170 5.764 6.369", "H 2.172 1.920 6.368", "H 0.132 1.916 7.539", "H 3.982 5.768 7.537", "H 6.023 5.765 6.368", "H 3.982 1.919 7.541", "H 6.021 1.920 6.369", "Si 1.915 5.767 18.557", "Si 1.915 7.692 19.920", "Si 3.839 3.844 21.282", "Si 3.839 5.768 22.646", "Si 5.764 1.918 24.005", "Si 5.763 3.841 25.369", "Si 7.688 -0.002 26.731", "Si 7.688 1.919 28.100", "Si 1.913 5.769 29.445", "Si 1.914 7.683 30.817", "Si 3.838 3.855 32.179", "Si 1.915 1.918 18.559", "Si 1.915 3.843 19.920", "Si 3.839 7.692 21.282", "Si 3.839 1.918 22.643", "Si 5.764 5.768 24.009", "Si 5.763 7.695 25.369", "Si 7.688 3.840 26.731", "Si 7.688 5.769 28.086", "Si 1.914 1.919 29.465", "Si 1.914 3.855 30.817", "Si 3.838 7.683 32.179", "Si 5.764 5.767 18.557", "Si 5.764 7.692 19.920", "Si 7.689 3.844 21.282", "Si 7.689 5.768 22.646", "Si 1.914 1.918 24.005", "Si 1.914 3.841 25.369", "Si 3.839 -0.003 26.731", "Si 3.838 1.919 28.100", "Si 5.763 5.769 29.445", "Si 5.763 7.683 30.817", "Si 7.688 3.853 32.179", "Si 5.765 1.918 18.559", "Si 5.764 3.843 19.920", "Si 7.689 7.692 21.282", "Si 7.689 1.918 22.643", "Si 1.914 5.768 24.009", "Si 1.914 7.695 25.369", "Si 3.839 3.840 26.731", "Si 3.838 5.769 28.086", "Si 5.763 1.919 29.465", "Si 5.763 3.855 30.817", "Si 7.688 7.685 32.179", "Si 3.839 5.769 33.566", "Si 5.762 1.919 34.868", "Si 5.768 3.830 36.262", "Si 7.689 0.729 37.490", "Si 3.838 1.919 33.516", "Si 5.767 5.769 34.937", "Si 5.768 0.009 36.262", "Si 7.689 3.110 37.490", "Si 7.689 5.769 33.562", "Si 1.915 1.919 34.868", "Si 1.911 3.830 36.262", "Si 3.839 0.729 37.466", "Si 7.688 1.919 33.517", "Si 1.911 5.769 34.936", "Si 1.911 0.009 36.262", "Si 3.840 3.109 37.466", "Ni 1.936 0.009 38.622", "Si 3.840 7.697 39.918", "Si 1.970 1.919 39.903", "Ni 7.689 5.769 41.289", "Si 1.916 5.769 42.556", "Si 7.689 7.618 42.684", "Ni 5.733 3.886 43.974", "Ni 1.936 3.829 38.622", "Si 3.840 3.842 39.918", "Si 1.899 5.769 39.833", "Ir 7.689 1.919 41.356", "Si 1.987 1.920 42.673", "Si 7.689 3.920 42.684", "Ni 5.733 7.653 43.974", "Ni 5.743 0.010 38.622", "Si 7.689 7.633 39.871", "Si 5.710 1.920 39.903", "Ni 3.840 5.769 41.276", "Si 5.763 5.769 42.556", "Si 3.840 7.687 42.613", "Ni 1.946 3.886 43.974", "Ni 5.743 3.829 38.622", "Si 7.689 3.905 39.871", "Si 5.780 5.769 39.833", "Ni 3.840 1.920 41.321", "Si 5.692 1.920 42.673", "Si 3.840 3.852 42.614", "Ni 1.946 7.653 43.974", "Si 7.689 3.859 45.254", "Si 5.739 5.770 45.303", "Ni 3.840 1.921 46.565", "Si 5.769 1.921 47.882", "Si 3.840 3.836 47.913", "Ni 1.907 0.007 49.187", "Si 3.840 7.700 50.513", "Si 1.911 1.921 50.522", "Ni 7.689 5.771 51.780", "Si 1.915 5.771 53.204", "Si 7.689 7.696 53.204", "Ni 5.765 3.846 54.531", "Si 7.689 7.680 45.254", "Si 5.757 1.920 45.246", "Ni 3.840 5.770 46.648", "Si 5.774 5.770 47.913", "Si 3.840 7.705 47.913", "Ni 1.907 3.835 49.187", "Si 3.840 3.842 50.513", "Si 1.912 5.771 50.512", "Ni 7.690 1.921 51.792", "Si 1.915 1.921 53.204", "Si 7.689 3.846 53.204", "Ni 5.765 7.695 54.531", "Si 3.840 3.877 45.298", "Si 1.940 5.770 45.303", "Ni 7.689 1.920 46.544", "Si 1.911 1.921 47.882", "Si 7.689 3.840 47.890", "Ni 5.772 0.007 49.187", "Si 7.689 7.701 50.520", "Si 5.769 1.921 50.522", "Ni 3.840 5.771 51.773", "Si 5.765 5.771 53.204", "Si 3.840 7.696 53.204", "Ni 1.915 3.846 54.531", "Si 3.840 7.663 45.298", "Si 1.922 1.920 45.245", "Ni 7.689 5.770 46.582", "Si 1.906 5.770 47.913", "Si 7.689 7.700 47.891", "Ni 5.773 3.834 49.187", "Si 7.689 3.840 50.521", "Si 5.768 5.771 50.512", "Ni 3.840 1.921 51.783", "Si 5.765 1.921 53.204", "Si 3.840 3.846 53.204", "Ni 1.915 7.695 54.531"]}, "notes_on_the_results": {"warnings": ["In r²SCAN Ir lies lower inside NiSi₂ than on any site that was found at the interface."]}, "run_times": ["r²SCAN relaxation in our DFT code, 13 runs (176 to 352 atoms): 149 to 681 s each on 16 vCPUs (AMD EPYC).", "search of the dopant's sites with the learned potential PET-MAD (176 atoms): 404 s on 16 vCPUs (AMD EPYC).", "r²SCAN single point in our DFT code, 20 runs (2 to 352 atoms): 3 to 760 s each on 16 vCPUs (AMD EPYC).", "HSE06 single point in our DFT code, 4 runs (176 atoms): 663 to 797 s each on 60 vCPUs (Intel Xeon).", "HSE06 single point in our DFT code, 4 runs (176 atoms): 366 to 405 s each on 32 vCPUs (AMD EPYC).", "r²SCAN band edges of a bulk crystal in our DFT code, 2 runs (2 atoms): 5 s each on 16 vCPUs (AMD EPYC).", "HSE06 band edges of a bulk crystal in our DFT code (2 atoms): 7 s on 16 vCPUs (AMD EPYC)."]}